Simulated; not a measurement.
{"material": "GaN with Ca on 8.33% of the cation sites and Ta on 4.17% of the cation sites, stress-free", "series": ["GaN with 4 X on cation sites and 2 Ta on cation sites, in a cell of 48 formula units, stress-free: the element X changes", "GaN with 4 Ca on cation sites and 2 X on cation sites, in a cell of 48 formula units, stress-free: the element X changes", "GaN with 2n Ca on cation sites and n Ta on cation sites, in a cell of 48 formula units, stress-free: the number n changes"], "method": "Plane-wave PAW DFT in our DFT code, with static nuclei, in a neutral periodic cell of 48 formula units, Ga42Ca4Ta2N48. Structures were searched with the learned potential PET-MAD, which also proposed the steps, and relaxed on r²SCAN+rVV10's forces at the k-point (¼, ¼, ¼). Values in r²SCAN, PBEsol and LDA are each relaxed again in that functional, on its own lattice, and HSE06's are single points on the r²SCAN+rVV10 structures. Energies, gaps and charges are taken on four k-points that include Γ, after a search for lower electronic states, which also tries spin in the main method, and in the others if the gap is narrow. A gap is between the last filled and the first empty level there, a defect's included. The smooth cutoff is centred at 570 eV, or 510 eV in HSE06. The cell's size and c/a are free, and it keeps its hexagonal shape. The cations are in one fixed quasi-random arrangement. Coordinations are Hoppe's effective ones, with their weighted bond lengths. The dopants' and vacancies' sites aren't searched again in the reversed state, so it can differ in energy. Uniform reversal is a climbing elastic band on which the columns of atoms along c are held in step. The atoms are otherwise free. A barrier is its top over the starting state. That top wasn't tested for a second unstable direction, so a lower way may lie beside it. The polarisation is half the charge that a reversal moves along c, by Berry phases. Those phases, and the images' and the reversed state's energies, are at (¼, ¼, ¼). The steepest slope is the field along c at which the band's own path would run downhill throughout. Nothing is relaxed in a field, so it only estimates the intrinsic coercive field. Real films switch by nuclei and moving walls, at lower fields. The free path holds no atoms, and its barrier depends on the cell's size. It was searched with PET-MAD, on which its way between the saddles rests. The other methods have only the saddle that is highest in the main one.", "known_errors": ["The checks against measurements give mean differences, for r²SCAN+rVV10 unless another method is named. Our marks were set beforehand. A value's is in brackets, and changes between compositions or stresses have to be within 50% of their size, with 80% going the right way.", "The polarisation, against the remanent one of AlScN, AlBN, AlYN, AlGdN, GaScN and ZnMgO films: 7% off on 15 values (mark 10%); the changes are 37% off; 6 of 6 go the right way. This met our marks.", "The steepest slope of a uniform reversal's energy against its polarisation, in stress-free cells, against alloy films' coercive fields: 4.0 times as large on 9 values (mark 50%). This missed our marks. In clamped AlScN it's 6 times. Films switch by nuclei and moving walls.", "That slope's relative changes, against those of coercive fields: the changes are 39% off; 12 of 14 go the right way. This met our marks.", "Barriers have no measured values. Other dopants weren't checked, nor the effects of vacancies.", "VASP's r²SCAN+rVV10 differs by 1% on 6 barriers (of 228 meV per formula unit on average).", "In undoped crystals, on 24 barriers (of 409 meV per formula unit on average), the differences from the RPA are 3% for r²SCAN+rVV10, 4% for r²SCAN, 8% for PBEsol, 4% for LDA and 2% for HSE06.", "The free path is searched twice, the second time harder, and the lower sound one is kept. ", "Our DFT code warns that the Berry phases' mesh is coarse, but 2×2×4 k-points changed 7 polarisations by 0.2% at most.", "Another quasi-random arrangement of the dopants changed 12 uniform barriers by 4% on average, and 19 meV per formula unit at most."], "starting_state": {"r²SCAN+rVV10": {"a_A": 3.24, "c_A": 5.221, "c_over_a": 1.611, "mean_u": 0.3791, "least_and_most_buckling_of_a_column_A": [0.47, 0.7], "volume_per_cation_site_A3": 23.73, "by_element": {"Ga": {"coordination": 3.9, "bond_A": 1.951, "bader_charge_e": 1.65}, "Ca": {"coordination": 4.0, "bond_A": 2.251, "bader_charge_e": 1.45}, "Ta": {"coordination": 3.9, "bond_A": 1.941, "bader_charge_e": 2.49}, "N": {"coordination": 3.8, "bond_A": 1.958, "bader_charge_e": -1.67}}}, "gap_eV": {"r²SCAN+rVV10": 1.91, "HSE06": 2.81}}, "uniform_reversal": {"by the layered hexagonal structure": {"motion": "Each buckled layer flattens, and buckles the other way.", "barrier_meV_per_formula_unit": {"r²SCAN+rVV10": 374.4, "r²SCAN": 382.5, "PBEsol": 351.8, "LDA": 362.8, "HSE06": 379.7}, "polarisation_uC_per_cm2": {"r²SCAN+rVV10": 126.7, "r²SCAN": 126.2, "PBEsol": 126.5, "LDA": 129.1}, "steepest_slope_as_a_field_there_and_back_MV_per_cm": {"r²SCAN+rVV10": [33.3, 34.1], "r²SCAN": [33.5, 34.0], "PBEsol": [31.5, 32.4], "LDA": [32.2, 33.3]}, "reversed_state's_energy_meV_per_formula_unit": {"r²SCAN+rVV10": 4.2, "r²SCAN": 4.2, "PBEsol": 3.5, "LDA": 3.8}, "r²SCAN+rVV10": {"anions'_mean_travel_against_the_cations_A": 1.259, "effective_charge_of_an_anion_over_that_travel_e": -2.98, "images": {"charge_switched_uC_per_cm2": [0.0, 6.1, 16.2, 32.7, 57.9, 90.8, 128.5, 163.3, 195.0, 220.2, 237.0, 247.3, 253.4], "energy_meV_per_formula_unit": [0.0, 17.1, 67.1, 143.3, 241.0, 334.5, 374.7, 339.7, 252.0, 153.2, 74.4, 22.4, 4.2], "largest_force_left_eV_per_A": 0.05}}, "top": {"r²SCAN+rVV10": {"a_A": 3.376, "c_A": 4.673, "c_over_a": 1.384, "mean_u": 0.5009, "least_and_most_buckling_of_a_column_A": [-0.01, 0.01], "volume_per_cation_site_A3": 23.06, "by_element": {"Ga": {"coordination": 3.7, "bond_A": 1.961, "bader_charge_e": 1.69}, "Ca": {"coordination": 4.7, "bond_A": 2.273, "bader_charge_e": 1.43}, "Ta": {"coordination": 4.1, "bond_A": 1.979, "bader_charge_e": 2.54}, "N": {"coordination": 3.6, "bond_A": 1.971, "bader_charge_e": -1.7}}}, "gap_eV": {"r²SCAN+rVV10": 1.72, "HSE06": 2.51}}}}, "lowest_free_path_found": {"search": "PET-MAD relaxed 10 paths, towards 1 reversed state. The one that was kept, by its r²SCAN+rVV10 top, began as the route by the layered hexagonal structure, taken by single columns. It has 21 high summits in PET-MAD, of which r²SCAN+rVV10 refined 1.", "barrier_meV_per_formula_unit": {"r²SCAN+rVV10": 96.1, "r²SCAN": 90.9, "PBEsol": 90.4, "LDA": 96.7, "HSE06": 88.7}, "r²SCAN+rVV10": {"barrier_eV_per_cell": 4.61, "barrier_over_the_lowest_uniform_one": 0.26, "columns_at_the_top": {"under a fifth of the way": 10, "on their way": 1, "over four fifths of the way": 13}}, "top": {"r²SCAN+rVV10": {"a_A": 3.251, "c_A": 5.295, "c_over_a": 1.629, "mean_u": 0.5125, "least_and_most_buckling_of_a_column_A": [-0.72, 0.74], "volume_per_cation_site_A3": 24.23, "by_element": {"Ga": {"coordination": 3.9, "bond_A": 1.946, "bader_charge_e": 1.66}, "Ca": {"coordination": 4.1, "bond_A": 2.273, "bader_charge_e": 1.46}, "Ta": {"coordination": 4.0, "bond_A": 1.944, "bader_charge_e": 2.5}, "N": {"coordination": 3.7, "bond_A": 1.952, "bader_charge_e": -1.68}}}, "gap_eV": {"r²SCAN+rVV10": 1.82, "HSE06": 2.72}}}, "changes": {"from": "GaN, stress-free", "the barrier to uniform reversal by the layered hexagonal structure, in meV per formula unit": {"r²SCAN+rVV10": -115.8, "r²SCAN": -112.9, "PBEsol": -116.3, "LDA": -124.2, "HSE06": -110.0, "methods_agree_on_the_sign": "yes"}, "the barrier on the lowest free path found, in meV per formula unit": {"r²SCAN+rVV10": -30.1, "r²SCAN": -29.1, "PBEsol": -28.1, "LDA": -29.9, "HSE06": -27.7, "methods_agree_on_the_sign": "yes"}, "the polarisation that reverses by the layered hexagonal structure, in μC/cm²": {"r²SCAN+rVV10": -7.5, "r²SCAN": -7.3, "PBEsol": -7.2, "LDA": -7.5, "methods_agree_on_the_sign": "yes"}}, "r²SCAN+rVV10_structure_at_the_top_by_the_layered_hexagonal_structure": {"cell_A": [[10.127, 0.0, 0.0], [0.0, 11.694, 0.0], [0.0, 0.0, 9.346]], "fractional_positions": {"Ga": "0.0030 0.0010 0.9705; 0.1682 0.2499 0.9687; 0.0031 0.1612 0.2157; 0.1651 0.4153 0.2219; 0.9938 0.9999 0.4685; 0.1598 0.2496 0.4689; 0.9984 0.1676 0.7235; 0.1546 0.4131 0.7146; 0.0011 0.4982 0.9757; 0.1656 0.7549 0.9804; 0.0061 0.6676 0.2135; 0.1688 0.9195 0.2250; 0.9915 0.4984 0.4631; 0.1567 0.7517 0.4598; 0.9972 0.6619 0.7259; 0.1612 0.9199 0.7143; 0.3325 0.0007 0.9683; 0.5002 0.2451 0.9641; 0.3339 0.1704 0.2208; 0.4977 0.4115 0.2194; 0.5088 0.2478 0.4738; 0.3313 0.1627 0.7171; 0.3310 0.5002 0.9757; 0.5009 0.7560 0.9609; 0.3312 0.6671 0.2247; 0.4975 0.9204 0.2247; 0.5089 0.7535 0.4814; 0.5049 0.9229 0.7152; 0.6678 0.9977 0.9716; 0.8332 0.2465 0.9771; 0.6653 0.1582 0.2146; 0.6761 0.9979 0.4676; 0.8334 0.2454 0.4628; 0.6719 0.1599 0.7246; 0.8385 0.4137 0.7231; 0.6656 0.5005 0.9489; 0.8390 0.7537 0.9636; 0.8374 0.9178 0.2146; 0.6730 0.4988 0.4907; 0.8391 0.7519 0.4754; 0.6769 0.6732 0.7219; 0.8376 0.9192 0.7241", "Ca": "0.3331 0.0026 0.4707; 0.4951 0.4118 0.7174; 0.3308 0.4969 0.4585; 0.8261 0.4133 0.2189", "Ta": "0.3244 0.6745 0.7178; 0.6624 0.6724 0.2171", "N": "0.0044 0.9970 0.2126; 0.1643 0.2502 0.2137; 0.9994 0.1617 0.4741; 0.1411 0.4084 0.4722; 0.9982 0.0018 0.7277; 0.1667 0.2480 0.7253; 0.0006 0.1670 0.9665; 0.1683 0.4160 0.9654; 0.0148 0.5091 0.2086; 0.1708 0.7522 0.2186; 0.9982 0.6626 0.4729; 0.1441 0.9089 0.4735; 0.9976 0.5004 0.7323; 0.1569 0.7526 0.7236; 0.0016 0.6693 0.9677; 0.1669 0.9164 0.9673; 0.3335 0.0010 0.2113; 0.5035 0.2467 0.2080; 0.3336 0.1915 0.4647; 0.5244 0.4083 0.4579; 0.3311 0.9954 0.7289; 0.5023 0.2253 0.7294; 0.3316 0.1658 0.9748; 0.4993 0.4182 0.9770; 0.3315 0.5030 0.2116; 0.4920 0.7528 0.2194; 0.3338 0.6914 0.4887; 0.5231 0.9105 0.4751; 0.3048 0.5159 0.7231; 0.5092 0.7504 0.7232; 0.3347 0.6723 0.9555; 0.5002 0.9173 0.9660; 0.6658 0.9921 0.2126; 0.8342 0.2260 0.2238; 0.6690 0.1597 0.4689; 0.8323 0.4144 0.4799; 0.6740 0.9956 0.7280; 0.8323 0.2483 0.7173; 0.6693 0.1630 0.9718; 0.8301 0.4144 0.9623; 0.6411 0.5171 0.2141; 0.8405 0.7484 0.2204; 0.6716 0.6665 0.4587; 0.8356 0.9143 0.4624; 0.6841 0.5140 0.7249; 0.8380 0.7545 0.7198; 0.6689 0.6727 0.9812; 0.8363 0.9160 0.9776"}}, "run_times": ["one route's r²SCAN+rVV10 relaxations and elastic bands in our DFT code, with starts and steps from PET-MAD (96 atoms): 1,134 s on 8 vCPUs (Intel Xeon).", "a search for paths with PET-MAD, and its r²SCAN+rVV10 saddles in our DFT code, 2 runs (96 atoms): 2,361 to 3,992 s each on 16 vCPUs (AMD EPYC, Intel Xeon).", "r²SCAN+rVV10 single points in our DFT code, with a search for lower electronic states and Bader charges (96 atoms): 1,104 s on 8 vCPUs (Intel Xeon).", "the phases, bands and saddle relaxed again in r²SCAN, in our DFT code, with steps from PET-MAD (96 atoms): 1,835 s on 8 vCPUs (Intel Xeon).", "r²SCAN single points in our DFT code, with a search for lower electronic states (96 atoms): 262 s on 8 vCPUs (AMD EPYC).", "the phases, bands and saddle relaxed again in PBEsol, in our DFT code, with steps from PET-MAD (96 atoms): 450 s on 8 vCPUs (AMD EPYC).", "PBEsol single points in our DFT code, with a search for lower electronic states (96 atoms): 115 s on 8 vCPUs (Intel Xeon).", "the phases, bands and saddle relaxed again in LDA, in our DFT code, with steps from PET-MAD (96 atoms): 1,321 s on 8 vCPUs (Intel Xeon).", "LDA single points in our DFT code, with a search for lower electronic states (96 atoms): 106 s on 8 vCPUs (Intel Xeon).", "HSE06 single points in our DFT code, with a search for lower electronic states (96 atoms): 1,549 s on 16 vCPUs (AMD EPYC).", "r²SCAN+rVV10 single points in our DFT code, with a search for lower electronic states and Berry phases (96 atoms): 1,040 s on 8 vCPUs (Intel Xeon).", "r²SCAN single points in our DFT code, with a search for lower electronic states and Berry phases (96 atoms): 1,497 s on 8 vCPUs (Intel Xeon).", "PBEsol single points in our DFT code, with a search for lower electronic states and Berry phases (96 atoms): 356 s on 8 vCPUs (Intel Xeon).", "LDA single points in our DFT code, with a search for lower electronic states and Berry phases (96 atoms): 164 s on 8 vCPUs (Intel Xeon)."]}